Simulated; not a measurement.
{"material": "amorphous B₄₄Ge₃₆Si₂₀ oxide", "nominal_atomic_percent": {"B": 15.83, "Ge": 12.95, "O": 64.03, "Si": 7.19}, "how_its_cells_were_made": "The learned potential PET-MAD-S 1.6 cooled 6 melts of about 100 atoms (starting temperature 3400 to 4000 K) at 94 to 110 K/ps, with its pressure corrected to DFT's, to 45% of their starting temperature, and then to 300 K in a few ps. VASP, in r²SCAN+rVV10 without spin, then relaxed each glass's atoms and volume at 0 K. Springs kept the hot anions from pairing. So fast a quench leaves more disorder than a real glass has, and the composition may really crystallise or unmix.", "cell": "Number 5 of 6. One cell's values scatter about the glass's.", "atoms_in_the_cell": {"B": 16, "Ge": 13, "O": 64, "Si": 7}, "structure": {"method": "A learned potential's quench, last relaxed in r²SCAN+rVV10 by our DFT code.", "cubic_cell_side_angstrom": 11.46, "positions_angstrom": {"B": [[7.34, 7.84, 1.5], [0.33, 5.57, 9.49], [8.22, 5.09, 3.73], [9.88, 5.05, 1.82], [4.75, 6.36, 6.34], [5.36, 6.42, 1.54], [4.63, 4.39, 0.03], [2.67, 8.44, 4.43], [11.07, 7.88, 9.0], [4.94, 0.72, 4.14], [9.97, 11.08, 10.86], [4.82, 9.73, 4.49], [4.05, 8.41, 7.56], [1.53, 5.45, 2.55], [3.14, 4.6, 5.85], [5.21, 0.36, 0.16]], "Ge": [[7.4, 0.99, 7.97], [2.82, 10.23, 0.45], [7.24, 10.83, 3.87], [10.17, 5.99, 7.38], [2.71, 2.09, 4.96], [5.62, 2.53, 9.87], [7.58, 10.42, 0.82], [3.11, 2.83, 7.9], [0.38, 7.1, 4.73], [5.48, 10.79, 7.76], [7.5, 5.64, 5.73], [11.08, 10.67, 8.38], [2.59, 10.52, 8.75]], "O": [[4.05, 11.43, 8.53], [4.21, 1.86, 4.1], [1.17, 4.85, 10.28], [11.17, 6.1, 5.97], [11.38, 9.18, 9.25], [11.09, 11.02, 3.1], [10.86, 11.29, 0.41], [10.38, 1.17, 4.98], [3.95, 8.73, 4.83], [1.7, 8.11, 5.34], [2.56, 3.82, 4.88], [4.72, 1.33, 10.8], [10.29, 10.62, 6.84], [6.96, 10.88, 8.74], [4.72, 5.39, 0.94], [2.08, 2.56, 9.26], [1.46, 1.13, 4.27], [8.36, 10.87, 5.19], [6.72, 6.62, 1.52], [1.63, 10.68, 1.61], [1.06, 2.61, 0.21], [8.36, 6.35, 4.32], [6.23, 0.78, 3.71], [11.01, 4.96, 8.53], [8.82, 4.66, 2.6], [5.16, 9.17, 7.23], [2.86, 4.41, 7.18], [2.16, 6.26, 1.65], [2.14, 10.69, 10.4], [1.11, 5.87, 3.77], [8.57, 5.37, 7.08], [10.61, 7.97, 3.88], [8.83, 1.3, 7.06], [1.36, 4.14, 2.25], [2.37, 8.43, 3.1], [6.55, 0.28, 0.34], [3.41, 3.87, 11.16], [8.81, 10.39, 11.07], [4.01, 7.11, 7.2], [6.74, 8.88, 0.82], [10.99, 8.9, 1.49], [0.31, 6.93, 9.69], [10.21, 0.12, 9.59], [2.99, 8.5, 0.51], [2.97, 8.88, 8.26], [10.09, 7.59, 8.09], [6.13, 9.47, 4.15], [6.07, 0.69, 6.76], [10.42, 6.31, 1.78], [2.87, 1.64, 6.65], [8.2, 10.77, 2.42], [7.22, 2.18, 9.22], [10.48, 4.09, 1.05], [4.77, 2.93, 8.41], [6.11, 6.43, 6.37], [7.44, 4.27, 4.56], [4.09, 5.51, 5.47], [4.32, 11.01, 4.56], [1.23, 11.19, 7.91], [8.56, 8.06, 2.08], [4.37, 10.94, 0.82], [4.58, 7.31, 2.22], [11.2, 2.09, 2.54], [5.78, 3.92, 10.92]], "Si": [[10.13, 7.81, 2.33], [9.48, 0.27, 5.97], [3.02, 7.61, 1.86], [0.03, 10.44, 1.64], [0.29, 3.2, 1.51], [1.93, 3.48, 10.6], [11.4, 1.01, 3.73]]}}, "density": {"method": "The volume that VASP's r²SCAN+rVV10 gave after the learned potential's quench.", "known_error": "It was 4% from the measured density (root mean square) in 45 oxide glasses and dense films.", "g_per_cm3": 2.58}, "thermal_conductivity": {"method": "Calculated by the harmonic theory of Allen and Feldman, in r²SCAN+rVV10 without spin, by our plane-wave PAW DFT code. That relaxed the cell's atoms again at its volume, to 0.003 eV/Å, and found its force constants by perturbation theory, at 500 eV and Γ. They were interpolated to 4×4×4 wavevectors, with the long-ranged forces of the Born charges. A mode's diffusivity sums its couplings to the others by the heat flux, and we gave that sum's delta function a Gaussian's standard deviation of 1.6 meV, which is four spacings of the lower half of the modes. The modes have Bose–Einstein statistics, and the structure is frozen at every temperature. Anharmonicity, the long free paths of sound waves, any electrons' heat and a film's interfaces are left out.", "known_error": "It usually reads low, and it failed its check on films. For about 55 bulk oxide glasses at room temperature, it gave a median 0.8 of the measured value, and 0.65 to 1.1 for eight in ten. About a quarter of those were measured as diffusivities, which we multiplied by our own heat capacities. For 19 oxide and nitride films the median was 0.8 too, but that range was 0.5 to 1.6, and it predicted the changes between one laboratory's films no better than assuming none. In–Zn and In–Ga–Zn oxides read 0.45 to 0.75, and no oxide of Hf or Zr could be checked. Other temperatures are nearly unchecked, and the cold values can be much lower still, as Si₃N₄'s was at 100 K.", "at_300_k_w_per_m_k": 0.493, "along_x_y_and_z_at_300_k_w_per_m_k": [0.609, 0.426, 0.445], "by_temperature_w_per_m_k": {"100 K": 0.301, "150 K": 0.379, "200 K": 0.429, "250 K": 0.466, "300 K": 0.493, "400 K": 0.534, "500 K": 0.563, "600 K": 0.583}}, "dielectric_response": {"method": "Perturbation theory in r²SCAN+rVV10 by our DFT code, on a shifted 2×2×2 mesh, with the ions' part from the harmonic modes at Γ. One soft mode can dominate that part in a cell.", "known_error": "These weren't themselves checked against measurements. In 356 oxide cells both constants were a median 2% above those of a method in VASP, whose static constant erred by about 25% against measured oxides. That one was 1.6 to 1.8 times too high for five of nine films with much La or Zr, and only 0.4 to 0.6 of the four highest measured constants, those of Nb₂O₅, SrTa₂O₆, LaLuO₃ and a bismuth borate.", "electronic_dielectric_constant": 2.25, "static_dielectric_constant": 3.92, "mean_born_charges_e": {"B": 2.21, "Ge": 3.08, "O": -1.54, "Si": 3.35}}, "run_times": ["r²SCAN+rVV10 relaxation, perturbation theory with a field and Allen–Feldman sums in our DFT code (100 atoms): 552 s on 16 vCPUs (AMD EPYC)."]}